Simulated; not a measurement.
{"subject": "a clean grain boundary", "material": "Ga2O3 (β phase)", "boundary": "(001) twin boundary", "method": "Plane-wave PAW DFT in our DFT code, at 0 K, without vibrations or spin–orbit coupling. The cell is a periodic bicrystal of 70 atoms, with two equivalent boundaries about 22 Å apart. r²SCAN relaxed its atoms (to 0.01 eV/Å, from a shaken start in place of the program's test for saddles) and its third vector, with the other two held at r²SCAN's bulk lattice. The boundary's energy is the bicrystal's excess over the perfect crystal, on the same k-points in the plane. The work of separation is the energy to part one boundary into two faces in 2 times its repeat, so it has no plastic work and no larger reconstruction. The faces are as the cut leaves them, and may keep part of the boundary. r²SCAN relaxed the faces on a coarser mesh, and their energy is on one as fine as the bicrystal's. The values in HSE06 and PBEsol are single points on r²SCAN's structures, scaled evenly to each method's own bulk volume. The bicrystal's mesh has 21 k-points (16 in HSE06), a Gaussian smearing of 0.01 eV is extrapolated to none, and the smooth cutoff's middle is 540 eV in r²SCAN, 510 eV in HSE06 and 510 eV in PBEsol. The search for lower electronic states was on for these energies.", "search": "Potentials only proposed the structures. 4,274 trials, many with annealing, varied the grains' slide and the boundary's number of atoms, in repeats of up to 2 coincidence cells, at the crystal's own composition. Most ran on the learned potential NEP89, and the learned potential PET-MAD ranked the best. The first two searches, which were independent, ended on the same energy. r²SCAN relaxed 3 candidates, and this is the lowest that ended soundly, or the simplest within 0.003 J/m² plus 0.7% of it. The cut is the weakest that the potential found among 6 flat and wavy ones.", "lab_check": "Too few measurements could be compared to pass or fail our energies of oxides' boundaries. The mean error of r²SCAN was 0.83 J/m² for 2 loosely measured polycrystals, MgO and Al₂O₃ (45% of their size). Two or three ordered boundaries stood for each.", "our_tests": "These are of samples from all our crystals. Of 62 boundaries searched again, about three times as long and from other seeds, 4 fell by 3 to 5% in energy and no other by over 1%. In 30, grains 1.7 times as thick changed the energy by 1.3% on average (at most 6.5%), and the excess volume by 0.03 Å (10% of its mean). Relaxing 13 again, with no symmetry and the program's own tolerances and test for saddles, left 12 within 0.5%, while one grain of the other transformed. On six, VASP's r²SCAN was within 3% of our DFT code's in the work of separation, and in the energy within 4%, or 0.003 J/m² for a twin of 0.02.", "doubts": ["Its work of separation is an upper bound, as a larger repeat or a further search may find a weaker cut."], "geometry": {"relation": "The upper grain is the lower one turned by 180° about the boundary's normal.", "disorientation_deg": 180, "lower_grain's_directions": {"x": "[010]", "y": "[-100]"}, "r²SCAN_lattice_constants_A": [12.257, 3.04, 5.809], "r²SCAN_beta_deg": 103.8, "space_group": "C2/m", "in_series": ["twins by 180° about the boundary's normal"]}, "boundary_energy_J_m2": {"r²SCAN": 0.843, "HSE06": 0.627, "PBEsol": 0.705}, "work_of_separation_J_m2": {"r²SCAN": 1.67, "HSE06": 1.55, "PBEsol": 1.52}, "agreement": "The methods agree on the sign of the boundary's energy, and span 26% of r²SCAN's value. The methods agree on the sign of the work of separation, and span 9% of r²SCAN's value.", "in_the_RPA": {"method": "The RPA on r²SCAN's orbitals, structure and lattice, with a screening cutoff of 400 eV, beside r²SCAN on the same coarse mesh. Its convergence wasn't tested.", "mesh": [4, 2, 1], "boundary_energy_J_m2": {"RPA": 0.97, "r²SCAN": 0.846}}, "r²SCAN_plain_faces": {"about": "r²SCAN relaxed the perfect crystal's slab, 14 Å thick or more and in its smallest repeat, at the flat cut on this plane that the potential found weakest. Where the grains' planes differ, it's the mean of their two slabs. Those faces may be polar, and then lie far above the reconstructed ones that a real crystal would have. The work to those faces is the work of that cleaving less the boundary's energy.", "work_of_cleaving_the_perfect_crystal_J_m2": 2.68, "work_of_separation_to_those_faces_J_m2": 1.83}, "r²SCAN_form": {"about": "A bond joins unlike atoms within 2.6 Å, so any between like atoms go uncounted. An atom is disturbed if its nearest shells, of twelve or more atoms, lie, as a root mean square, over a tenth of the shortest bond from their places in either grain. A hole's radius is the distance from its middle to the nearest nucleus. Counts are for one boundary.", "excess_volume_A3_per_A2": 1.84, "repeat_in_coincidence_cells": 1, "repeat's_area_A2": 18.6, "the_boundary's_plane_is": "no mirror or glide plane", "disturbed_atoms_per_nm2": 59.0, "net_bonds_missing_per_nm2": 5.4, "bonds_cut_in_separation_per_nm2": 8.1, "shortest_distances_A": {"bicrystal": {"Ga–Ga": 3.04, "Ga–O": 1.77, "O–O": 2.45}, "bulk": {"Ga–Ga": 3.04, "Ga–O": 1.83, "O–O": 2.62}}, "roomiest_hole's_radius_A": {"bicrystal": 2.98, "bulk": 1.92}}, "r²SCAN_sites": {"about": "The 12 most disturbed of the boundary's unlike sites, and then the bulk's. The bulk's charges and moments are each element's mean.", "columns": ["element", "height_over_the_boundary_A", "in_each_repeat", "bonds", "shortest_bond_A", "mean_bond_A", "voronoi_volume_A3", "bader_charge_e"], "rows": [["O", -1.69, 1, 3, 1.84, 1.91, 19.1, -1.31], ["O", -0.1, 1, 3, 1.77, 1.95, 21.1, -1.27], ["Ga", -1.27, 1, 5, 1.83, 1.97, 10.0, 1.97], ["Ga", 1.61, 1, 4, 1.77, 1.85, 10.8, 1.93], ["O", 2.02, 1, 3, 1.85, 1.87, 18.4, -1.32], ["O", 3.09, 1, 3, 1.85, 1.9, 14.9, -1.33], ["O", -2.78, 1, 3, 1.83, 1.9, 13.7, -1.33], ["Ga", 3.68, 1, 4, 1.82, 1.84, 9.9, 1.96], ["Ga", -3.35, 1, 4, 1.82, 1.84, 9.9, 1.96], ["Ga", 4.23, 1, 6, 1.92, 2.0, 8.1, 2.03], ["Ga", -3.93, 1, 6, 1.93, 2.0, 8.1, 2.03], ["O", 3.86, 1, 3, 1.82, 1.86, 13.1, -1.32], ["Ga", "bulk", null, 4, 1.83, 1.84, 9.9, 1.99], ["Ga", "bulk", null, 6, 1.94, 2.0, 8.1, 1.99], ["O", "bulk", null, 3, 1.83, 1.91, 12.2, -1.33], ["O", "bulk", null, 4, 1.87, 2.01, 10.8, -1.33], ["O", "bulk", null, 3, 1.84, 1.87, 11.5, -1.33]]}, "band_edges_eV": {"about": "The bicrystal's levels are of its sampled k-points alone, which can miss their extremes by tenths of an eV, and a level within about 0.05 eV of an edge can't be told from it. The grains' edges are the perfect crystal's, aligned by the potentials at the atoms in their middles, and where the grains differ, the edge nearer to midgap is taken, and their offset alone narrows the cell's gap. A level beyond its edge, or a gap wider than the crystal's, comes from that sampling or the thin grains, and means only that no level was found in the gap there.", "r²SCAN": {"gap": 1.39, "the_perfect_crystal's_gap": 3.03, "highest_filled_level_over_the_valence_edge": -0.04, "lowest_empty_level_over_the_conduction_edge": 0.18, "upper_grain's_edges_over_the_lower's": -1.86}, "HSE06": {"gap": 2.47, "the_perfect_crystal's_gap": 4.19, "highest_filled_level_over_the_valence_edge": -0.05, "lowest_empty_level_over_the_conduction_edge": 0.18, "upper_grain's_edges_over_the_lower's": -1.94}, "PBEsol": {"gap": 0.77, "the_perfect_crystal's_gap": 2.23, "highest_filled_level_over_the_valence_edge": -0.04, "lowest_empty_level_over_the_conduction_edge": 0.2, "upper_grain's_edges_over_the_lower's": -1.71}}, "r²SCAN_other_forms": [{"repeat_in_coincidence_cells": 1, "boundary_energy_J_m2": 0.847, "excess_volume_A3_per_A2": 2.12}, {"repeat_in_coincidence_cells": 1, "boundary_energy_J_m2": 0.861, "excess_volume_A3_per_A2": 0.04}], "r²SCAN_structure": {"about": "The relaxed bicrystal, in Cartesian Å. One boundary lies at z = 21.58, and the other at about 0.", "cell": [[3.04, 0.0, 0.0], [-1.52, 6.128, 0.0], [0.0, -0.65, 43.168]], "atoms": ["O -0.76 4.99 0.41", "Ga 0.76 4.28 1.58", "O -0.76 3.12 2.01", "O 0.76 5.31 3.09", "Ga 2.28 2.34 3.67", "O 0.76 1.36 3.88", "Ga -0.76 5.59 4.24", "O -0.76 3.70 4.97", "O 0.76 5.77 5.66", "Ga 0.76 3.88 6.36", "O 0.76 1.96 6.67", "Ga 2.28 0.97 6.97", "O -0.76 4.23 7.52", "O 2.28 0.51 8.74", "Ga -0.76 3.76 9.29", "O 0.76 2.77 9.57", "Ga 0.76 0.86 9.90", "O -0.76 5.10 10.59", "O 2.28 1.03 11.31", "Ga 0.76 5.27 12.00", "O 0.76 3.36 12.33", "Ga 2.28 2.36 12.61", "O -0.76 5.62 13.16", "O 2.28 1.89 14.38", "Ga -0.76 5.16 14.93", "O 0.76 4.17 15.23", "Ga 0.76 2.25 15.54", "O 0.76 0.36 16.24", "O 2.28 2.43 16.93", "Ga 2.28 0.54 17.66", "O 0.76 4.77 18.02", "Ga -0.76 3.79 18.23", "O 0.76 0.82 18.81", "O -0.76 3.00 19.89", "Ga 0.76 1.85 20.32", "O 2.28 1.14 21.49", "Ga 2.28 1.62 23.19", "O 0.76 2.65 23.60", "O 2.28 0.52 24.68", "Ga 0.76 3.47 25.26", "O -0.76 4.44 25.44", "Ga 0.76 0.22 25.82", "O 0.76 2.11 26.56", "O 2.28 0.03 27.24", "Ga 2.28 1.92 27.94", "O -0.76 3.84 28.25", "Ga 0.76 4.84 28.55", "O 0.76 1.57 29.10", "O 0.76 5.29 30.33", "Ga 0.76 2.04 30.87", "O -0.76 3.03 31.16", "Ga -0.76 4.94 31.49", "O 0.76 0.70 32.18", "O 0.76 4.78 32.89", "Ga 2.28 0.53 33.58", "O 2.28 2.45 33.91", "Ga 0.76 3.44 34.19", "O 0.76 0.18 34.74", "O 0.76 3.91 35.97", "Ga 0.76 0.64 36.52", "O 2.28 1.63 36.82", "Ga -0.76 3.56 37.13", "O -0.76 5.44 37.83", "O 0.76 3.37 38.51", "Ga 0.76 5.26 39.25", "O 2.28 1.03 39.62", "Ga 0.76 2.01 39.81", "O -0.76 4.96 40.39", "O 0.76 2.82 41.46", "Ga -0.76 3.86 41.87"]}, "run_times": ["search for the boundary's low forms, on the learned potential NEP89 (in LAMMPS) and the learned potential PET-MAD, 4 runs: 756 to 1,138 s each on 16 vCPUs (AMD EPYC, Intel Xeon).", "r²SCAN relaxation of the bulk, in our DFT code (10 atoms): 30 s on 16 vCPUs (AMD EPYC).", "r²SCAN relaxation of one form of the boundary, with single points of it and of the perfect crystal, in our DFT code (70 atoms): 104 s on 16 vCPUs (Intel Xeon).", "r²SCAN relaxation of one form of the boundary, with single points of it and of the perfect crystal, in our DFT code, 2 runs (60 to 70 atoms): 12 to 14 s each on one H100.", "r²SCAN single points of the bicrystal and the perfect crystal, in our DFT code, 3 runs (60 to 70 atoms): 95 to 202 s each on 16 vCPUs (Intel Xeon).", "search for the weakest cut, on the learned potential PET-MAD, 3 runs (70 to 280 atoms): 97 to 569 s each on 16 vCPUs (AMD EPYC).", "r²SCAN relaxation and single point of the cleaved cell, in our DFT code, 2 runs (70 atoms): 262 to 509 s each on 16 vCPUs (AMD EPYC, Intel Xeon).", "r²SCAN relaxation and single point of the cleaved cell, in our DFT code, 2 runs (140 to 280 atoms): 29 to 66 s each on one H100.", "HSE06 relaxation of the bulk, in our DFT code (10 atoms): 154 s on 16 vCPUs (AMD EPYC).", "HSE06 single points of the bicrystal and the perfect crystal, in our DFT code (70 atoms): 50 s on one H100.", "HSE06 single point of the cleaved cell, in our DFT code (140 atoms): 80 s on one H100.", "PBEsol relaxation of the bulk, in our DFT code (10 atoms): 39 s on 16 vCPUs (AMD EPYC).", "PBEsol single points of the bicrystal and the perfect crystal, in our DFT code (70 atoms): 102 s on 16 vCPUs (Intel Xeon).", "PBEsol single point of the cleaved cell, in our DFT code (140 atoms): 18 s on one H100.", "search for the perfect crystal's weakest flat cut, on the learned potential PET-MAD (30 atoms): 77 s on 8 vCPUs (AMD EPYC).", "r²SCAN relaxation and single point of the cleaved cell, in our DFT code (30 atoms): 111 s on 8 vCPUs (Intel Xeon).", "r²SCAN and RPA single points of the bicrystal and the perfect crystal, in our DFT code (80 atoms): 132 s on one H100."]}